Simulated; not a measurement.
{"formula": "MoFeNiRh", "space_group": "I-4m2", "property": "plasma frequency and Fermi velocity", "method": {"name": "r²SCAN", "program": "The DFT code and BoltzTraP2 26.3.1", "known_error": "In our tests on 28 metals, its plasma frequencies missed the measured ones by 13% in the median and were mostly too high, most of all in the magnets Fe and FeSn, at 1.7 and 2.6 times the measured."}, "notes": ["BoltzTraP2 interpolated the bands from 330 irreducible k-points. The sums over the Fermi surface are at 300 K, without spin–orbit coupling. The plasma frequency is Drude's, unscreened. All electrons are taken to have one mean free path λ, which isn't calculated. Correlations that make electrons heavier are left out.", "These are the figures of the magnetic order that is given, and can change much with that order.", "The remaining notes are on the crystal's structure and ground state.", "r²SCAN puts the magnetic metals Cr, Fe and Co too low in energy beside many of their compounds, so one that has been made can seem unstable, most of all where that element is among its competing phases.", "r²SCAN can give a metal moments that are too large, or that the real one lacks, and can choose the wrong order."], "values": {"plasma_frequency_eV": 4.48, "rms_fermi_velocity_1e5_m_per_s": 4.14, "resistivity_times_mean_free_path_1e-16_ohm_m2": 11.3, "lowest_plasma_frequency_eV": 4.07, "highest_plasma_frequency_eV": 4.67, "resistivity_times_mean_free_path_along_best_axis_1e-16_ohm_m2": 10.6, "resistivity_times_mean_free_path_along_worst_axis_1e-16_ohm_m2": 12.8, "spin_polarisation_of_current_percent": -42}, "structure": {"cell": {"a": 3.703, "c": 7.517}, "sites": [["Mo", "2a", 0, 0, 0], ["Fe", "2b", 0, 0, 0.5], ["Ni", "2c", 0, 0.5, 0.25], ["Rh", "2d", 0, 0.5, 0.75]], "relaxed_in": "r²SCAN", "starting_structure": "a calculated one from the Alexandria database"}, "ground_state": {"method": "r²SCAN", "program": "dft", "energy_above_hull_meV_per_atom": 89, "magnetic_order": "ferromagnetic"}, "notes_on_the_results": {"notes": ["The plasma frequency is 4.67 eV in the ab plane and 4.07 along c, with a root mean square of 4.48.", "The resistivity times λ is 10.6 × 10⁻¹⁶ Ω m² in the ab plane and 12.8 along c, with a harmonic mean of 11.3.", "The mean plasma frequency is 2.42 eV for the majority spin and 3.77 eV for the minority spin, which add in squares. In these sums the two spins have 0.28 and 0.30 states per eV and atom, with root-mean-square velocities of 3.19 and 4.87 × 10⁵ m/s. With one relaxation time, the current's spin polarisation is 42%, in favour of the minority spin."]}, "run_times": {"this_property": ["r²SCAN single point with band energies (4 atoms, 3,888 k-points, bands at 153 k-points, spin-polarised): 41 s on 4 vCPUs (AMD EPYC).", "r²SCAN single point with band energies, 2 runs (4 atoms, 3,888 k-points, spin-polarised): 16 s (bands at 330 k-points) and 18 s (bands at 320 k-points) on 16 vCPUs (AMD EPYC).", "BoltzTraP2, band interpolation and Boltzmann transport, 2 runs (4 atoms, 10 bands): 12 s (330 irreducible k-points) and 15 s (153 irreducible k-points) on 4 vCPUs (AMD EPYC).", "Together these used 14 vCPU-minutes."]}}